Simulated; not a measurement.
{"formula": "LiH2PO2", "space_group": "C2/m", "property": "Seebeck coefficient against doping and temperature", "of": {"carriers": "electrons"}, "method": {"name": "Boltzmann equation at a constant relaxation time, on HSE06's bands with spin–orbit coupling, as our own script fitted them to its levels and r²SCAN's", "program": "The DFT code and BoltzTraP2 26.3.1", "known_error": "In our only tests with gaps over 1 eV in r²SCAN, on three oxides and TiCoSb, whose gaps reach 2.2 eV, it fell short of all 14 measured coefficients, typically by a third."}, "notes": ["BoltzTraP2 interpolated the bands from 382 k-points that symmetry leaves distinct, and misses further points near the edges by about 1 meV.", "Each mass is that of one parabolic band with as many electrons and the same conductivity or Seebeck coefficient.", "The values without an axis are for grains of all orientations side by side. In so low a symmetry the axes are the conductivity's principal ones, which are found anew at each doping and temperature.", "While one sign of carrier conducts, the coefficient depends on how the relaxation time changes with energy, and not on its length. The second set of values has scattering in proportion to the density of states, which in doped crystals missed measurements by more, nearly always falling short, and sometimes had the wrong sign.", "Doping only moves the Fermi level in the static crystal's bands, which is crude at 10²¹ per cm³. Phonon drag and polarons are left out, and whether the crystal can be so doped or so heated isn't calculated.", "The remaining notes are on the crystal's structure and ground state.", "The gap in r²SCAN+rVV10 is typically 20 to 30% too narrow, by our tests."], "caution": "Some of these results are doubtful; see the notes after them.", "values": {"net_doping_per_cm3": [1e+18, 1e+19, 1e+20, 1e+21], "seebeck_coefficient_microvolt_per_K": {"300 K": [-544, -350, -182, -62], "600 K": [-664, -467, -276, -114], "900 K": [-724, -526, -331, -152]}, "seebeck_coefficient_with_scattering_by_density_of_states_microvolt_per_K": {"300 K": [-441, -248, -94, -37], "600 K": [-570, -374, -192, -76], "900 K": [-649, -452, -262, -116]}, "seebeck_coefficient_by_axis_microvolt_per_K": {"best conducting": {"300 K": [-549, -355, -188, -68], "600 K": [-675, -478, -287, -123], "900 K": [-736, -537, -342, -160]}, "second": {"300 K": [-542, -347, -178, -47], "600 K": [-647, -450, -257, -82], "900 K": [-692, -493, -297, -111]}, "third": {"300 K": [-525, -330, -156, -30], "600 K": [-626, -429, -237, -99], "900 K": [-698, -500, -307, -148]}}, "conductivity_over_relaxation_time_1e18_per_ohm_m_s": {"300 K": [0.032, 0.32, 3.1, 25], "600 K": [0.028, 0.28, 2.8, 25], "900 K": [0.026, 0.26, 2.6, 24]}, "conductivity_over_relaxation_time_by_axis_1e18_per_ohm_m_s": {"best conducting": {"300 K": [0.063, 0.63, 6.1, 57], "600 K": [0.059, 0.59, 5.8, 56], "900 K": [0.057, 0.57, 5.7, 55]}, "second": {"300 K": [0.021, 0.2, 1.9, 14], "600 K": [0.017, 0.17, 1.6, 12], "900 K": [0.014, 0.14, 1.3, 11]}, "third": {"300 K": [0.014, 0.13, 1.2, 5.0], "600 K": [0.0092, 0.092, 0.85, 5.3], "900 K": [0.0072, 0.072, 0.69, 5.4]}}, "fermi_level_above_the_conduction_band_bottom_eV": {"300 K": [-0.09, -0.03, 0.05, 0.19], "600 K": [-0.25, -0.13, 0.0, 0.18], "900 K": [-0.44, -0.26, -0.08, 0.15]}, "conductivity_mass_in_electron_masses": {"300 K": [0.87, 0.88, 0.92, 1.1], "600 K": [0.99, 1.0, 1.0, 1.1], "900 K": [1.1, 1.1, 1.1, 1.2]}, "seebeck_mass_in_electron_masses": {"300 K": [1.5, 1.5, 1.8, 2.1], "600 K": [1.9, 1.9, 1.9, 2.1], "900 K": [2.0, 2.0, 2.0, 2.1]}, "highest_power_factor_over_relaxation_time_1e10_W_per_m_K2_s": {"300 K": 12, "600 K": 33, "900 K": 55}, "doping_at_that_power_factor_per_cm3": {"300 K": 3e+20, "600 K": 7e+20, "900 K": 1e+21}, "seebeck_coefficient_at_that_power_factor_microvolt_per_K": {"300 K": -119, "600 K": -137, "900 K": -152}, "gap_of_these_bands_eV": 6.74}, "structure": {"cell": {"a": 9.424, "b": 5.246, "c": 6.294, "beta": 110.16}, "sites": [["Li", "4g", 0, 0.2502, 0], ["H", "8j", 0.1462, 0.2115, 0.5696], ["P", "4i", 0.1872, 0, 0.7172], ["O", "4i", 0.0892, 0, 0.8628], ["O", "4i", 0.3567, 0, 0.8311]], "relaxed_in": "r²SCAN+rVV10", "starting_structure": "a measured one from the Crystallography Open Database"}, "ground_state": {"method": "r²SCAN+rVV10", "program": "dft", "energy_above_hull_meV_per_atom": 55, "magnetic_order": "none"}, "notes_on_the_results": {"notes": ["The bands are r²SCAN's, corrected by a fit to HSE06's own levels at 61 k-points. Near the edges the fit misses a point that is left out of it by about 2 meV, on average.", "The bands have a gap of 6.74 eV, against a gap of 5.74 eV in r²SCAN with spin–orbit coupling.", "Within 0.3 eV of their bottom, the conduction bands have minima at the zone-boundary point k = (1, 0, 0) (one valley), at a point near k = (0.19, 0, 0.45) (2 valleys, 0.06 eV higher) and at the zone-boundary point k = (0, 0, 0.5) (one valley, 0.22 eV higher). Here k is in the reciprocal axes of the conventional cell. Valleys with a barrier of under 15 meV between them count as one.", "The highest power factor is sought among the dopings of 10¹⁷ to 10²¹ per cm³ that give the coefficient the carriers' own sign, and leave the Fermi level within 0.5 eV of the gap. At 900 K it is still rising at one of those limits.", "The remaining notes are on the crystal's structure and ground state.", "Its volume ends 5% smaller than in the measured structure from which it began. The calculation leaves out thermal and zero-point expansion."]}, "run_times": {"this_property": ["r²SCAN single point, 2 runs (12 atoms): 6 s (72 k-points) and 10 s (280 k-points) on 4 vCPUs (AMD EPYC).", "r²SCAN single point with band energies (12 atoms, 72 k-points, bands at 115 k-points): 8 s on 16 vCPUs (AMD EPYC).", "r²SCAN single point with band energies, 3 runs (12 atoms, 72 k-points): from 6 s (bands at 22 k-points) to 7 s (bands at 23 k-points) on 4 vCPUs (AMD EPYC), summing to 19 s.", "r²SCAN+SOC single point with band energies, 4 runs (12 atoms, 72 k-points): from 5 s (bands at 13 k-points) to 19 s (bands at 148 k-points) on 16 vCPUs (AMD EPYC), summing to 44 s.", "Gaussian-process model of a hybrid's correction to the bands, 3 runs: 2 to 3 s each on 4 vCPUs, summing to 8 s.", "HSE06+SOC single point with band energies, 2 runs (12 atoms, 36 k-points, light settings): 41 s (bands at 20 k-points) and 52 s (bands at 28 k-points) on 16 vCPUs (Intel Xeon).", "BoltzTraP2, band interpolation and Boltzmann transport (12 atoms, 9 bands, 382 irreducible k-points): 8 s on 4 vCPUs (Intel Xeon).", "BoltzTraP2, band interpolation and search for valleys (12 atoms, 9 bands, 382 irreducible k-points): 5 s on 4 vCPUs (AMD EPYC).", "Together these used 42 vCPU-minutes."]}}